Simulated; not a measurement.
{"formula": "SrSeO3", "space_group": "P2_1/m", "property": "quasiparticle band gap", "method": {"name": "G₀W₀ from r²SCAN, without phonons or spin–orbit coupling, but for the values that name the coupling", "program": "dft", "known_error": "In our tests on 25 oxides such as SnO₂, CaO and LaAlO₃, G₀W₀ from r²SCAN missed 12 measured band gaps by 0.4 eV on average, either way, and lay 0.3 above 13 edges of absorption."}, "notes": ["For the gap with spin–orbit coupling, each band edge is moved as the coupling moves it in r²SCAN.", "Excitons absorb light below this gap: by some tens of meV in a covalent semiconductor, by up to several tenths of an eV in an oxide, and by 1 to 4 eV where molecular ions or separate groups, such as NO₂⁻ or VO₄³⁻, hold them.", "The DFT code gives the quasiparticle levels, and our own scripts extrapolate them in plane waves and k-points and interpolate them onto a denser mesh of k-points.", "Coordinates of k are in the reciprocal axes of the conventional cell."], "caution": "Some of these results are doubtful; see the notes after them.", "structure": {"cell": {"a": 4.469, "b": 5.476, "c": 6.55, "beta": 107.23}, "sites": [["Sr", "2e", 0.1563, 0.25, 0.2997], ["Se", "2e", 0.4326, 0.25, 0.8422], ["O", "2e", 0.8275, 0.25, 0.8899], ["O", "4f", 0.3222, 0.0103, 0.6708]], "relaxed_in": "r²SCAN", "starting_structure": "a measured one from the Crystallography Open Database"}, "values": {"band_gap_eV": 6.44, "gap_type": "direct, or nearly so", "valence_top_at": "near k = (0.5, 0.26, −0.5)", "conduction_bottom_at": "near k = (0.5, 0.26, −0.5)", "least_direct_gap_eV": 6.44, "numerical_error_eV": 0.08, "quasiparticle_weight_at_valence_top": 0.79, "quasiparticle_weight_at_conduction_bottom": 0.83, "gap_between_the_same_states_in_r²SCAN_eV": 4.23, "gap_between_the_same_states_with_bare_exchange_eV": 12.4, "band_gap_with_spin_orbit_eV": 6.43, "least_direct_gap_with_spin_orbit_eV": 6.43}, "ground_state": {"method": "r²SCAN", "program": "dft", "energy_above_hull_meV_per_atom": 0, "band_gap_eV": 4.23, "magnetic_order": "none"}, "notes_on_the_results": {"notes": ["Other k-points, in another valley or along a flat band, lie so near an edge in energy that whether the gap is direct is too close to tell. Taken at face value, the valence band is 0.03 eV lower at the zone-boundary point k = (0.5, 0, −0.5) than at a point near k = (0.5, 0.26, −0.5).", "On 48 k-points, with the screening and the empty bands cut off at 100 eV, G₀W₀'s gap is an unconverged 6.12 eV. Extrapolating the mesh, from 20 and 48 points, changes that by 0.00 eV. Extrapolating the basis, by runs with harder PAW files and cutoffs of up to 260 eV on a coarser mesh, and by a remainder that is fitted to higher cutoffs in small cells, changes it by +0.32 eV. An edge lies between the mesh's points, where the correction is interpolated. The numerical error is about ±0.08 eV, mostly from the basis.", "Spin–orbit coupling changes r²SCAN's gap by under 0.02 eV."]}, "run_times": {"this_property": ["G₀W₀@r²SCAN quasiparticle energies with their ground state, 5 runs (10 atoms): from 8 s (4 k-points, 392 bands, 100 eV screening cutoff) to 42 s (4 k-points, 1,502 bands, 260 eV screening cutoff) on 4 vCPUs (AMD EPYC), summing to 96 s.", "G₀W₀@r²SCAN quasiparticle energies with their ground state (10 atoms, 48 k-points, 392 bands, 100 eV screening cutoff): 16 s on 16 vCPUs (AMD EPYC).", "r²SCAN single point with band energies (10 atoms, 60 k-points, bands at 22 k-points): 8 s on 4 vCPUs (AMD EPYC).", "r²SCAN+SOC single point with band energies (10 atoms, 60 k-points, with a search for the band edges over many further k-points): 11 s on 16 vCPUs (AMD EPYC).", "Together these used 14 vCPU-minutes."]}}